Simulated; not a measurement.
{"formula": "CsNaPtH6", "space_group": "P312", "property": "band gap", "method": {"name": "HSE06, without phonons or spin–orbit coupling, but for the values that name the coupling", "program": "dft", "known_error": "In our tests on nine compounds of Pd, Pt or Ir without moments, none an oxide, fluoride or chloride, HSE06 missed the measured gap by 0.3 eV on average, either way."}, "notes": ["HSE06's band edges were sought on its k-mesh, at points where the ground state's bands lie at or near their edges, and where its own levels pointed to a narrower gap. So a place that symmetry doesn't fix is usually taken from those bands, and is only rough.", "The change that spin–orbit coupling makes to the gap is from HSE06 made self-consistent with it.", "Coordinates of k are in the reciprocal axes of the conventional cell."], "values": {"band_gap_eV": 5.07, "gap_type": "indirect", "valence_top_at": "near k = (0, 0, 0.29)", "conduction_bottom_at": "L", "least_direct_gap_eV": 5.27, "least_direct_gap_at": "near k = (0, 0, 0.05)", "band_gap_with_spin_orbit_eV": 4.86, "least_direct_gap_with_spin_orbit_eV": 5.06}, "structure": {"cell": {"a": 5.411, "c": 6.033}, "sites": [["Cs", "1a", 0, 0, 0], ["Na", "1d", "1/3", "2/3", 0.5], ["Pt", "1f", "2/3", "1/3", 0.5], ["H", "6l", 0.4231, 0.0908, 0.6605]], "relaxed_in": "r²SCAN", "starting_structure": "a calculated one from the Alexandria database"}, "ground_state": {"method": "r²SCAN", "program": "dft", "energy_above_hull_meV_per_atom": 61, "band_gap_eV": 4.46, "band_gap_with_spin_orbit_eV": 4.26, "magnetic_order": "none"}, "run_times": {"this_property": ["HSE06 single point with band energies, 2 runs (9 atoms, bands at 4 k-points): 15 s (48 k-points) and 15 s (3×3×3 k-mesh) on 16 vCPUs (Intel Xeon).", "HSE06+SOC single point with band energies (9 atoms, 3×3×3 k-mesh, bands at 4 k-points): 1.7 min on 16 vCPUs (Intel Xeon).", "Together these used 35 vCPU-minutes."]}}